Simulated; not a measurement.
{"formula": "Ag2MgSnS4", "space_group": "P-42m", "property": "point defect", "of": {"defect": "Al on Mg's site"}, "method": {"name": "DD-RSH-CAM supercell at one k-point, with the atoms held where r²SCAN left them after a search in PBEsol, and corrected for its size", "program": "VASP 6.6.1, with our DFT code for the band gap and the permittivities, and pydefect 0.10.1 for the correction", "known_error": "Seventeen donors' levels were 0.19 eV from measured ones on average, but the six deeper than 0.1 eV were 0.4 off and the worst 1.7."}, "notes": ["Charges from +1 to −1 were calculated, in a supercell of 48 atoms whose images lie 10.0 Å apart. There, at one mean-value k-point, away from Γ, VASP relaxed ten defect structures with PBEsol, and then, with r²SCAN, the best at each charge that the defect held. A relaxation stops, often at its first step in the second functional, once it is predicted to gain under 4 meV more in the first or 8 meV in the second, and that gain is counted. One that runs out of steps may have up to 50 meV left. The size correction (after Kumagai and Oba) uses a static permittivity of 8.3 to 8.6 by axis.", "VASP then ran DD-RSH-CAM on four of the defect's structures and on the perfect cell, with the atoms held. Those are the states that were stable in r²SCAN or might become so, and the hybrid hasn't tested any other charge. The valence-band top is the perfect cell's highest level, moved by r²SCAN's step from its k-point to the true top, and the gap of 2.2 eV is DD-RSH-CAM's by our DFT code. These values leave out spin–orbit coupling, which narrows the ground state's gap by 0.02 eV. DD-RSH-CAM's share of exact exchange falls from 100% at short range to 17% at long range, which is the inverse of the crystal's electronic permittivity, and is half way between at 0.4 Å.", "Only the nearest neighbours are listed, so longer bonds may be left out.", "The remaining notes are on the crystal's structure and ground state.", "r²SCAN puts Cu's and Ag's filled d levels too high, so such a compound's gap is typically 0.6 to 1.1 eV too narrow, and can close."], "caution": "Some of these results are doubtful; see the notes after them.", "structure": {"cell": {"a": 5.65, "c": 5.98}, "sites": [["Ag", "2e", 0.5, 0, 0], ["Mg", "1b", 0.5, 0.5, 0.5], ["Sn", "1c", 0, 0, 0.5], ["S", "4n", 0.2471, 0.2471, 0.2653]], "relaxed_in": "r²SCAN", "starting_structure": "a calculated one, made by putting other elements into a structure from the Materials Project or the Crystallography Open Database and relaxing it with the learned potential PET-OMat"}, "values": {"host_band_gap_eV": 2.15, "stable_charges": [1, -1], "further_charges_may_be_stable": true, "transition_levels": [{"charges": "+1/-1", "above_valence_band_eV": 2.11, "below_conduction_band_eV": 0.04}]}, "ground_state": {"method": "r²SCAN", "program": "our DFT code", "energy_above_hull_meV_per_atom": 22, "magnetic_order": "none"}, "notes_on_the_results": {"notes": ["As the Fermi level rises through the gap, the defect's charge goes from +1 to −1. (+1/−1) lies 2.11 eV above the valence-band top and 0.04 eV below the conduction-band bottom. It takes more than one electron at once, but there the charge 0 lies 0.00 eV higher by a hydrogen-like estimate, so near that a negative U isn't shown.", "Counting from the valence-band top, the study from r²SCAN's energies, in HSE06's gap of 1.6 eV, has (+1/0) at 1.39 eV. That puts (+1/0) 0.20 eV below HSE06's conduction-band bottom. That study's energy at a charge of 0 isn't plain r²SCAN's, whose self-interaction tends to spread a carrier. The trapped electron's energy is taken from its orbital, as calculated in the same structure without that carrier. Not all of that study's levels are settled.", "At a charge of +1, it has 4 S at 2.30 Å, where Mg had 4 S at 2.46 Å. At a charge of −1, it has 4 S at 2.17 to 2.32 Å, where Mg had 4 S at 2.46 Å, and lies 0.3 Å off the site, and one S atom has moved 1.1 Å off its site.", "No starting structure put a second electron into the first one's distortion, so a state with two may lie lower than any here, which would deepen its level or add one.", "A charge of 0 came out stable in r²SCAN, and here its energy is only an estimate, so the level that skips it may be false.", "The level (+1/−1) lies so near the conduction-band bottom that the charge −1 may not be stable.", "The remaining notes are on the crystal's structure and ground state.", "Another structure of this formula, one from Alexandria in space group I-4, lies 17 meV per atom below the crystal."]}, "run_times": {"this_property": ["Our DFT code, r²SCAN DFPT permittivity and Born charges with their ground state (8 atoms, 128 k-points, further k-points of its own for the field's response): 18 s on 16 vCPUs (AMD EPYC).", "Our DFT code, RPA@r²SCAN dielectric matrix at one q-point with its ground state (8 atoms, 2 k-points, 796 empty bands, 150 eV screening cutoff): 15 s on 16 vCPUs (Intel Xeon).", "Our DFT code, DD-RSH-CAM single point (8 atoms, 5×5×5 k-mesh): 29 s on 16 vCPUs (AMD EPYC).", "Our DFT code, DD-RSH-CAM's screened stand-in single point with band energies (8 atoms, 5×5×5 k-mesh, bands at 3 k-points): 1.8 min on 16 vCPUs (Intel Xeon).", "Our DFT code, r²SCAN single point (8 atoms, 48 k-points): 9 s on 4 vCPUs (Intel Xeon).", "Our DFT code, HSE06 single point with band energies (8 atoms, 5×5×5 k-mesh, bands at 3 k-points): 49 s on 16 vCPUs (AMD EPYC).", "Our DFT code, r²SCAN single point with band energies (8 atoms, 5×5×5 k-mesh, bands at 4 k-points): 13 s on 4 vCPUs (Intel Xeon).", "Our DFT code, r²SCAN DFPT Γ-point phonons, permittivity and Born charges with their ground state (8 atoms, 128 k-points, further k-points of its own for the field's response): 35 s on 16 vCPUs (AMD EPYC).", "pydefect, finite-size charge corrections, 17 runs: 2 to 3 s each on 4 vCPUs, summing to 36 s.", "Its runs, timed or not, include those on the perfect crystal, and the semilocal search for the defect's structures."]}}